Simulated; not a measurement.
{"formula": "GeTe", "space_group": "R3m", "property": "relaxed structure and ground state", "method": {"name": "PBE0", "program": "dft", "in_general": "The crystal is relaxed with density functional theory in a plane-wave PAW code, using PBE0, a hybrid functional with a quarter of exact exchange, with spin. DFT starts from a learned potential's guess (PET-MAD or PET-OMat) where that lies near the starting structure, and from the starting structure too where the guess goes far. A few collinear magnetic orders are tried wherever a moment survives, and the relaxation keeps the starting symmetry unless such an order lowers it. All this is at 0 K, for perfectly ordered crystals, without zero-point energy, spin–orbit coupling, a Hubbard U or long-range dispersion forces. Here r²SCAN relaxes each crystal first and searches its magnetic orders. PBE0 then relaxes it again on a coarser k-mesh, and its energy is corrected to the usual mesh by the change that r²SCAN shows between the two. In HSE06, where we tested it, that leaves an error of about 2 meV per atom in an insulator, and up to 20 in a metal. Where both functionals give a crystal no moments and a gap of over 0.15 eV, and r²SCAN shows that the coarser mesh displaces its structure, that is corrected in the same way.", "caveats": ["Here k is in the reciprocal axes of the conventional cell. PBE0 is meant for wide gaps. In our tests, those that it put under 5 eV were 0.5 eV too wide on average, though ZnO's and AgCl's were a little too narrow.", "Spin–orbit coupling, which is left out, may narrow this gap. In our tests on 257 tellurides, pooled over methods from PBE and r²SCAN to hybrids and G₀W₀, it took 0.2 eV off the gap in the median, and up to 0.6."]}, "values": {"volume_Å3_per_atom": 27.95, "density_g_per_cm3": 5.95, "formation_energy_eV_per_atom": -0.046, "band_gap_eV": 1.23, "least_direct_gap_eV": 1.6, "magnetic_order": "none"}, "structure": {"cell": {"a": 4.173, "c": 11.12}, "sites": [["Ge", "3a", 0, 0, 0], ["Te", "3a", 0, 0, 0.4625]], "relaxed_in": "PBE0", "starting_structure": "a calculated one from the Materials Project", "before_relaxation": {"space_group": "R3m", "cell": {"a": 4.189, "c": 11.037}, "sites": [["Ge", "3a", 0, 0, 0], ["Te", "3a", 0, 0, 0.4634]]}}, "notes_on_the_results": {"notes": ["Relaxed GeTe: space group R3m, 2 atoms in the primitive cell, 27.95 Å³ per atom, 5.95 g/cm³", "Neighbours: Ge has 6 Te (3 at 2.80 and 3 at 3.31 Å). Te has 6 Ge (3 at 2.80 and 3 at 3.31 Å).", "The strongest bonds, judged by their lengths, form layers, and the shortest contact between those is Ge–Te at 3.31 Å. The longer bonds between the layers would make it count as three-dimensional if all were about 0.1 Å shorter, so calling it layered says little about how firmly the layers hold.", "Formation energy: −0.046 eV per atom, from Ge (space group Fd-3m) and trigonal Te (space group P3_121).", "Magnetism: no moments.", "r²SCAN had relaxed the crystal to 27.98 Å³ per atom.", "Band gap (PBE0): 1.23 eV, indirect, from a point near k = (0.15, 0, 0.83) to the zone-boundary point k = (0.5, 0, 0.5). The least direct gap is 1.60 eV, at the zone-boundary point k = (0.5, 0, 0.5). Spin–orbit coupling, which is left out, may narrow this gap. In our tests on 257 tellurides, pooled over methods from PBE and r²SCAN to hybrids and G₀W₀, it took 0.2 eV off the gap in the median, and up to 0.6. On this structure r²SCAN's gap is 0.56 eV, and its least direct gap is 0.88 eV. Here k is in the reciprocal axes of the conventional cell. PBE0 is meant for wide gaps. In our tests, those that it put under 5 eV were 0.5 eV too wide on average, though ZnO's and AgCl's were a little too narrow."]}, "run_times": {"this_calculation": ["r²SCAN single point, 3 runs (2 atoms): from 3 s (196 k-points) to 4 s (784 k-points) on 4 vCPUs (AMD EPYC), summing to 11 s.", "r²SCAN relaxation, 2 runs (2 atoms): 6 s (7×7×7 k-mesh, 7 steps) and 6 s (9×9×9 k-mesh, 6 steps) on 4 vCPUs (AMD EPYC).", "PBE0 relaxation (2 atoms, 196 k-points, 6 steps): 13 s on 16 vCPUs (AMD EPYC).", "r²SCAN single point with band energies, 4 runs (2 atoms, 432 k-points): from 3 s (bands at 37 k-points) to 10 s (bands at 248 k-points) on 4 vCPUs, summing to 20 s.", "PBE0 single point (2 atoms, 7×7×7 k-mesh): 6 s on 16 vCPUs (AMD EPYC).", "PBE0 single point with band energies (2 atoms, 7×7×7 k-mesh, bands at 9 k-points): 12 s on 16 vCPUs (AMD EPYC).", "Together these used 11 vCPU-minutes."]}}